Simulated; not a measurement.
{"formula": "Ag2In2SiS6", "space_group": "Cc", "property": "effective masses", "method": {"name": "r²SCAN without spin–orbit coupling or phonons, as the bare bands' conductivity masses, averaged over each edge's carriers at 300 K", "program": "The DFT code and BoltzTraP2 26.3.1", "known_error": "In our tests against HSE06 with spin–orbit coupling, r²SCAN's mean masses were 8% off for the electrons of 12 semiconductors and 13% off for the holes of nine, which were mostly too light."}, "notes": ["A carrier's mass is the harmonic mean over directions.", "The distance to the next band is the least at one k-point, among the states within 0.1 eV of the edge.", "The remaining notes are on the crystal's structure and ground state.", "r²SCAN puts Cu's and Ag's filled d levels too high, so such a compound's gap is typically 0.6 to 1.1 eV too narrow, and can close."], "values": {"electron_mass_mₑ": 0.26, "electron_masses_by_direction_mₑ": {"at 6° from [10−1]": 0.23, "at 6° from [101]": 0.26, "along b": 0.28}, "electron_density_of_states_mass_mₑ": 0.25, "effective_density_of_conduction_states_at_300_K_per_cm3": 3.1e+18, "conduction_bottom_at": "Γ", "distance_to_the_next_conduction_band_eV": 0.9, "hole_mass_mₑ": 1.5, "hole_masses_by_direction_mₑ": {"along b": 1.1, "along c": 1.2, "normal to the bc plane": 3.0}, "hole_density_of_states_mass_mₑ": 1.4, "effective_density_of_valence_states_at_300_K_per_cm3": 4.1e+19, "valence_top_at": "Γ", "distance_to_the_next_valence_band_eV": 0.09}, "structure": {"cell": {"a": 12.247, "b": 7.209, "c": 12.225, "beta": 109.39}, "sites": [["Ag", "4a", 0, 0.0871, 0], ["Ag", "4a", 0.1998, 0.2908, 0.6515], ["In", "4a", 0.019, 0.4055, 0.3023], ["In", "4a", 0.3388, 0.0616, 0.0001], ["Si", "4a", 0.2722, 0.2327, 0.2445], ["S", "4a", 0.0087, 0.2633, 0.4838], ["S", "4a", 0.2021, 0.2564, 0.0613], ["S", "4a", 0.2011, 0.003, 0.7994], ["S", "4a", 0.2231, 0.474, 0.3183], ["S", "4a", 0.393, 0.2293, 0.6156], ["S", "4a", 0.4551, 0.2401, 0.2957]], "relaxed_in": "r²SCAN", "starting_structure": "a calculated one from the Materials Project"}, "ground_state": {"method": "r²SCAN", "program": "dft", "energy_above_hull_meV_per_atom": 0, "magnetic_order": "none"}, "run_times": {"this_property": ["r²SCAN single point with band energies, 6 runs (22 atoms, 24 k-points): from 19 s (bands at 34 k-points) to 74 s (bands at 262 k-points) on 16 vCPUs (AMD EPYC), summing to 5.2 min.", "BoltzTraP2, band interpolation and Boltzmann transport (22 atoms, 7 bands, 611 irreducible k-points): 16 s on 4 vCPUs (AMD EPYC).", "Together these used 84 vCPU-minutes."]}}